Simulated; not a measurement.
{"formula": "Fe3Rh3Ir2", "space_group": "Pmmm", "property": "electric field gradients and quadrupole couplings", "method": {"name": "r²SCAN", "program": "dft", "known_error": "These runs use the DFT code's usual PAW data, as the ground state did."}, "notes": ["The gradients are for atoms at rest. Vzz is the tensor's principal value of largest size. A coupling is the size of eQVzz/h, for the isotope's tabulated quadrupole moment Q (Stone, IAEA, INDC(NDS)-0833, 2021). A site's number counts its element's sites in the structure's order.", "Spin–orbit coupling is left out, which can move the gradients at and beside Ir. In our tests it moved some heavy elements' by next to nothing, and Bi's in Bi₂Se₃ by over half.", "The gradients are those of the magnetic state, whose order, uneven filling of the orbitals or slight distortion can give a site a gradient or an asymmetry that the structure's symmetry forbids. Where it makes a site's atoms differ, the largest is given. An NQR line leaves out the hyperfine field of that order, which would split it.", "The remaining notes are on the crystal's structure and ground state.", "r²SCAN puts the magnetic metals Cr, Fe and Co too low in energy beside many of their compounds, so one that has been made can seem unstable, most of all where that element is among its competing phases.", "r²SCAN can give a metal moments that are too large, or that the real one lacks, and can choose the wrong order."], "caution": "Some of these results are doubtful; see the notes after them.", "structure": {"cell": {"a": 3.866, "b": 3.878, "c": 7.153}, "sites": [["Fe", "1a", 0, 0, 0], ["Fe", "1c", 0, 0, 0.5], ["Fe", "1f", 0.5, 0.5, 0], ["Rh", "1h", 0.5, 0.5, 0.5], ["Rh", "2r", 0, 0.5, 0.2412], ["Ir", "2s", 0.5, 0, 0.2411]], "relaxed_in": "r²SCAN", "starting_structure": "a calculated one from the Alexandria database"}, "values": {"sites": {"Fe1": {"Vzz_1e21_V_per_m2": 1.24, "asymmetry": 0.28}, "Fe2": {"Vzz_1e21_V_per_m2": -1.59, "asymmetry": 0.87}, "Fe3": {"Vzz_1e21_V_per_m2": 1.99, "asymmetry": 0.69}, "Rh1": {"Vzz_1e21_V_per_m2": -2.57, "asymmetry": 0.77}, "Rh2": {"Vzz_1e21_V_per_m2": 2.95, "asymmetry": 0.51}, "Ir": {"Vzz_1e21_V_per_m2": 6.13, "asymmetry": 0.88, "Vzz_axis": "along c", "isotope": "191Ir", "quadrupole_coupling_size_MHz": 121, "highest_NQR_line_MHz": 67.8}}}, "ground_state": {"method": "r²SCAN", "program": "dft", "energy_above_hull_meV_per_atom": 71, "magnetic_order": "antiferromagnetic"}, "notes_on_the_results": {"notes": ["By Löwdin's projections in the DFT code, Ir's d orbitals hold 8.05 electrons, and dxy + dx²−y² − (dxz + dyz)/2 − dz² is −0.04, with z along the axis of Vzz. These counts move charge from anions to cations, so they compare only between sites with like neighbours, and to about 0.03 electron. A positive imbalance makes Vzz more positive, but uneven p orbitals, which aren't counted, often outweigh it.", "The gradient at Ir is less sure than the known error says.", "At Fe1, Fe2, Fe3, Rh1 and Rh2, a coarser mesh of k-points may change the gradient by up to a quarter, or by 0.04 × 10²¹ V/m² where it is small.", "Where the asymmetry is near 1, Vzz's sign and axis say little."]}, "run_times": {"this_property": ["r²SCAN single point with electric field gradients (16 atoms, 882 k-points, spin-polarised): 3.5 min on 16 vCPUs (Intel Xeon).", "r²SCAN single point with electric field gradients on a coarser k-mesh as a check (16 atoms, 420 k-points, spin-polarised): 95 s on 16 vCPUs (Intel Xeon).", "r²SCAN single point (16 atoms, 400 k-points, spin-polarised): 2.4 min on 16 vCPUs (AMD EPYC).", "Together these used 2.0 vCPU-hours."]}}